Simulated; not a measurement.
{"formula": "TiSb3(PO4)6", "space_group": "R3", "property": "Mössbauer parameters", "of": {"nucleus": "121Sb"}, "method": {"name": "r²SCAN", "program": "dft", "known_error": "In our tests its isomer shifts missed 16 measured ones by 0.5 mm/s on average, and its quadrupole couplings missed 83 measured ones of various elements, three of them Sb's, by 10% in the median."}, "notes": ["The parameters are for atoms at rest. Velocities are for the γ ray of 37.13 keV. They are calculated without the U, on the structure and in the magnetic order that r²SCAN+U gave. The coupling is eQVzz, for the ground level's tabulated quadrupole moment Q of −543 mb (Stone, IAEA, INDC(NDS)-0833, 2021). A site's number counts its element's sites in the structure's order.", "The hyperfine field rests on the calculated magnetic order, leaves out its orbital and dipolar parts, and isn't given as a value. At Sb in Pd₂MnSb it was 15% too large (Phys. Rev. C 13, OSTI 7362589).", "The isomer shift is against InSb, from the density at the nucleus by a straight line that is fitted to the measured shifts of 16 sites. In our tests that line put InSb itself at +0.47 mm/s, and not at zero. How well it ranks similar crystals hasn't been tested.", "Spin–orbit coupling is left out, which can move the gradients at and beside Sb. In our tests it moved some heavy elements' by next to nothing, and Bi's in Bi₂Se₃ by over half.", "The gradients are those of the magnetic state, whose order, uneven filling of the orbitals or slight distortion can give a site a gradient or an asymmetry that the structure's symmetry forbids.", "The remaining notes are on the crystal's structure and ground state.", "r²SCAN+U can choose the wrong magnetic order, or give one to a crystal that really has none."], "caution": "The crystal's structure or ground state is in some doubt; see the notes after the results.", "structure": {"cell": {"a": 8.339, "c": 22.813}, "sites": [["Ti", "3a", 0, 0, 0.0012], ["Sb", "3a", 0, 0, 0.2055], ["Sb", "3a", 0, 0, 0.5085], ["Sb", "3a", 0, 0, 0.7164], ["P", "9b", 0.0073, 0.2916, 0.1084], ["P", "9b", 0.0007, 0.7107, 0.607], ["O", "9b", -0.0446, 0.1735, 0.7713], ["O", "9b", 0.0162, 0.2001, 0.052], ["O", "9b", 0.0732, 0.8563, 0.2543], ["O", "9b", 0.0838, 0.8623, 0.5584], ["O", "9b", 0.1887, 0.4448, 0.8246], ["O", "9b", 0.1529, 0.7053, 0.3299], ["O", "9b", 0.1396, 0.6471, 0.6172], ["O", "9b", 0.2067, 0.4445, 0.1255]], "relaxed_in": "r²SCAN+U (U = 1.4 eV on Ti)", "starting_structure": "a calculated one from the Materials Project"}, "values": {"sites": {"Sb1": {"isomer_shift_mm_per_s": 9.8, "quadrupole_coupling_mm_per_s": -0.39, "Vzz_1e21_V_per_m2": 0.88, "asymmetry": 0.04, "Vzz_axis": "along c", "contact_hyperfine_field_T": null}, "Sb2": {"isomer_shift_mm_per_s": 9.42, "quadrupole_coupling_mm_per_s": 0.38, "Vzz_1e21_V_per_m2": -0.87, "asymmetry": 0.0, "Vzz_axis": "along c", "contact_hyperfine_field_T": null}, "Sb3": {"isomer_shift_mm_per_s": -2.63, "quadrupole_coupling_mm_per_s": 0.86, "Vzz_1e21_V_per_m2": -1.95, "asymmetry": 0.0, "Vzz_axis": "along c", "contact_hyperfine_field_T": null}}, "mean_isomer_shift_mm_per_s": 5.53}, "ground_state": {"method": "r²SCAN+U", "program": "dft", "energy_above_hull_meV_per_atom": 20, "magnetic_order": "antiferromagnetic", "kind_of_order_is_decided_in_this_method": false}, "notes_on_the_results": {"notes": ["At Sb1 the calculation gives a contact hyperfine field of size 7.1 T.", "At Sb2 the calculation gives a contact hyperfine field of size 0.4 T.", "At Sb3 the calculation gives a contact hyperfine field of size 967.1 T.", "By Löwdin's projections, Sb1's valence shell holds 0.91 s and 1.65 p electrons, of which the p orbital along the axis of Vzz holds 0.55 electrons, and the two across it 0.55 each on average; Sb2's valence shell holds 0.93 s and 1.65 p electrons, of which the p orbital along the axis of Vzz holds 0.55 electrons, and the two across it 0.55 each on average; Sb3's valence shell holds 1.42 s and 1.55 p electrons, of which the p orbital along the axis of Vzz holds 0.52 electrons, and the two across it 0.51 each on average. These counts move charge from anions to cations, so they compare only between sites with like neighbours, and to about 0.03 electron. In our tests an imbalance of under 0.2 electron followed the gradient poorly. In a few test crystals an s electron was worth about −19 mm/s of shift, and a p electron +1.", "The remaining notes are on the crystal's structure and ground state.", "The crystal's relaxation moved far from the starting structure.", "Started from a learned potential's guess instead, DFT relaxes the crystal into another form, with space group R3 and 13.22 Å³ per atom, which is 4 meV per atom lower.", "Where a spin is spread over several atoms, as here, the gap in r²SCAN+U was mostly from a tenth to nearly all of HSE06's in our tests."]}, "run_times": {"this_property": ["r²SCAN single point, 2 runs (68 atoms, spin-polarised): 29 s (12 k-points) and 2.0 min (48 k-points) on 16 vCPUs (AMD EPYC).", "r²SCAN single point with electric field gradients (68 atoms, 48 k-points, spin-polarised): 5.6 min on 16 vCPUs (AMD EPYC).", "r²SCAN single point (68 atoms, 48 k-points, spin-polarised): 8.8 min on 16 vCPUs (AMD EPYC).", "Together these used 4.5 vCPU-hours."]}}